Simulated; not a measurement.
{"formula": "Cr2Co3Ir3", "space_group": "P-6m2", "property": "relaxed structure and formation energy", "method": {"name": "r²SCAN", "program": "dft", "known_error": "On magnetic metals in our tests, it missed measured formation enthalpies by 0.08 eV per atom and volumes by 2% on average. Its competing phases and elements may have used any of our builds. Put on one zero, their energies agreed within 0.13 meV per atom in nine of ten, but about one magnetic run in fifty ended in another state."}, "notes": ["A learned potential took the relaxation's first steps, and DFT finished it. No distortion of lower symmetry was looked for, except any that an order of spins or orbitals brings, so the crystal may be unstable against one.", "The values with spin–orbit coupling rest on a further run, with no atom moved and the spins started along c. All the others leave it out.", "The hull is built from a list of measured and predicted phases of these elements, in the same method. Most of those were relaxed by a learned potential and then loosely by DFT, which in a few left the potential's cell as it was.", "In our tests the cohesive energies of 22 transition metals missed by 0.4 eV per atom on average, and a compound carries its elements' errors in proportion.", "The states at the Fermi level are averaged over about 0.1 eV.", "A label such as Cr1 counts that element's sites, in the structure's order.", "The formation energy is relative to antiferromagnetic bcc Cr, ferromagnetic fcc Co (lower in r²SCAN than its usual form) and fcc Ir.", "Our list of phases has no other structure of this formula, so none was compared.", "r²SCAN puts the magnetic metals Cr, Fe and Co too low in energy beside many of their compounds, so one that has been made can seem unstable, most of all where that element is among its competing phases. In our tests, the formation energies of CoSb, Co₂P, Zr₂Co, HfCo₂, FeGe, FeSi and Cr₃Si lay about 0.1 to 0.2 eV per atom above measured ones, but those of Pt's alloys with Cr or Fe (CrPt₃, FePt, FePt₃ and Fe₃Pt) lay about as far below.", "r²SCAN can give a metal moments that are too large, or that the real one lacks, and can choose the wrong order."], "values": {"formation_energy_eV_per_atom": -0.083, "energy_above_hull_meV_per_atom": 73, "cohesive_energy_eV_per_atom": 5.4, "band_gap_eV": 0.0, "states_at_fermi_level_per_eV_per_atom": 0.67, "unenhanced_sommerfeld_coefficient_mJ_per_K2_per_mol_of_atoms": 1.59, "density_g_per_cm3": 13.9, "volume_Å3_per_atom": 12.8, "magnetic_order": "ferrimagnetic", "kind_of_order_is_decided_in_this_method": true, "net_moment_μB_per_formula_unit": 1.34, "formation_energy_with_spin_orbit_eV_per_atom": -0.087, "band_gap_with_spin_orbit_eV": 0.0, "states_at_fermi_level_with_spin_orbit_per_eV_per_atom": 0.7, "dimensions_of_bonding": 3, "is_polar": false, "nearest_neighbours_Å": {"Co–Ir": 2.58, "Cr–Co": 2.59, "Cr–Ir": 2.6}, "neighbours": {"Cr1": "6 Ir at 2.60 Å and 6 Co at 2.66 Å [anticuboctahedron]", "Cr2": "6 Co at 2.59 Å and 6 Ir at 2.66 Å [anticuboctahedron]", "Co": "4 Ir at 2.58 Å, 4 Cr (2 at 2.59 and 2 at 2.66 Å) and 4 Co (2 at 2.65 and 2 at 2.68 Å) [anticuboctahedron]", "Ir": "4 Co at 2.58 Å, 4 Cr (2 at 2.60 and 2 at 2.66 Å) and 4 Ir (2 at 2.63 and 2 at 2.69 Å) [anticuboctahedron]"}, "shortest_distances_of_other_pairs_Å": {"Cr–Cr": 3.71}, "lowest_mixture_of_other_formulas": [{"formula": "CrIr", "space_group": "Pmma", "share_of_atoms": 0.375, "formation_energy_eV_per_atom": -0.249, "structure_is_by_analogy": true}, {"formula": "Co", "share_of_atoms": 0.375}, {"formula": "CrIr3", "space_group": "Pm-3m", "share_of_atoms": 0.25, "formation_energy_eV_per_atom": -0.249, "structure_is_from": "the Materials Project"}], "energy_above_that_mixture_meV_per_atom": 73}, "structure": {"cell": {"a": 5.327, "c": 4.167}, "sites": [["Cr", "1a", 0, 0, 0], ["Cr", "1d", "1/3", "2/3", 0.5], ["Co", "3j", 0.5008, 0.4992, 0], ["Ir", "3k", 0.8315, 0.1685, 0.5]], "relaxed_in": "r²SCAN", "before_relaxation": {"source": "a calculated one from the Open Quantum Materials Database", "space_group": "P-6m2", "cell": {"a": 5.297, "c": 4.092}, "sites": [["Cr", "1a", 0, 0, 0], ["Cr", "1d", "1/3", "2/3", 0.5], ["Co", "3j", 0.4931, 0.5069, 0], ["Ir", "3k", 0.832, 0.168, 0.5]]}}, "run_times": {"relaxation_and_ground_state": ["The learned potential PET-OMat, first guess at the structure, which DFT may not use (8 atoms): 12 s on 4 vCPUs (AMD EPYC).", "r²SCAN single point (8 atoms, 150 k-points, spin-polarised): 2.4 min on 4 vCPUs (Intel Xeon).", "r²SCAN relaxation, 4 runs (8 atoms, spin-polarised): from 11 s (1,200 k-points, 4 steps) to 70 s (864 k-points, 8 steps) on 16 vCPUs, summing to 2.6 min.", "r²SCAN single point, 13 runs (8 atoms): from 16 s (441 k-points, light settings) to 84 s (441 k-points, spin-polarised, light settings) on 4 vCPUs (Intel Xeon), summing to 8.0 min.", "r²SCAN single point, 4 runs (spin-polarised): from 7 s (16 atoms, 245 k-points, light settings) to 30 s (8 atoms, 864 k-points) on 16 vCPUs, summing to 73 s.", "r²SCAN single point with band energies (8 atoms, 1,200 k-points, bands at 192 k-points, spin-polarised): 18 s on 16 vCPUs (Intel Xeon).", "r²SCAN single point with density of states (8 atoms, 252 k-points, 2,016-point k-mesh for the density of states, spin-polarised): 14 s on 16 vCPUs (Intel Xeon).", "r²SCAN+SOC single point with density of states (8 atoms, 252 k-points, 2,016-point k-mesh for the density of states): 33 s on 16 vCPUs (Intel Xeon).", "Together these used 2.0 vCPU-hours."]}}